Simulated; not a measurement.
{"material": "amorphous Hf₆₂Sr₃₈ oxynitride with 20% N", "nominal_atomic_percent": {"Hf": 25.07, "N": 11.91, "O": 47.65, "Sr": 15.37}, "how_its_cells_were_made": "The learned potential PET-MAD-S 1.6 cooled 6 melts of about 100 atoms (starting temperature 4400 to 4500 K) at 98 to 99 K/ps, with its pressure corrected to DFT's, to 45% of their starting temperature, and then to 300 K in a few ps. VASP, in r²SCAN+rVV10 without spin, then relaxed each glass's atoms and volume at 0 K. Springs kept the hot anions from pairing. So fast a quench leaves more disorder than a real glass has, and the composition may really crystallise or unmix.", "cell": "Number 1 of 6. One cell's values scatter about the glass's.", "atoms_in_the_cell": {"Hf": 25, "N": 12, "O": 47, "Sr": 15}, "structure": {"method": "A learned potential's quench, last relaxed in r²SCAN+rVV10 by our DFT code.", "cubic_cell_side_angstrom": 11.502, "positions_angstrom": {"Hf": [[0.09, 6.86, 8.01], [10.23, 9.57, 2.66], [0.61, 4.81, 5.62], [9.31, 4.31, 7.14], [3.02, 8.64, 9.47], [0.65, 7.71, 0.84], [6.92, 2.24, 5.07], [8.56, 7.59, 8.78], [6.84, 4.74, 9.18], [3.49, 5.57, 8.47], [2.98, 5.17, 2.78], [4.38, 4.91, 5.55], [4.11, 8.08, 5.93], [9.4, 10.29, 11.13], [1.29, 3.14, 8.1], [6.84, 6.92, 6.21], [10.96, 10.17, 7.67], [6.82, 5.02, 3.02], [4.66, 1.95, 7.65], [9.96, 7.11, 5.21], [6.79, 8.51, 3.24], [4.78, 10.78, 4.44], [11.42, 1.33, 1.45], [4.7, 2.57, 2.44], [2.61, 10.62, 6.79]], "N": [[11.3, 4.82, 7.77], [10.18, 8.31, 7.18], [4.91, 6.37, 7.02], [8.53, 3.7, 9.05], [3.02, 9.72, 5.03], [3.61, 6.44, 4.47], [8.06, 7.62, 4.65], [8.12, 5.92, 7.43], [3.91, 9.28, 7.69], [6.69, 2.9, 3.18], [5.73, 8.88, 5.12], [10.11, 5.06, 5.19]], "O": [[8.17, 9.43, 2.11], [8.12, 9.07, 10.2], [8.36, 4.84, 1.82], [0.73, 2.8, 6.14], [4.09, 6.92, 9.84], [2.01, 7.03, 8.41], [1.67, 8.72, 11.01], [6.42, 5.22, 4.99], [4.25, 9.84, 10.66], [3.71, 3.59, 4.11], [1.64, 0.77, 0.66], [0.67, 11.21, 6.4], [2.67, 4.53, 6.77], [5.04, 4.84, 2.15], [11.13, 6.0, 0.73], [7.25, 8.49, 7.53], [6.11, 4.23, 10.94], [5.27, 9.89, 2.64], [2.3, 6.81, 1.77], [10.32, 8.71, 0.6], [10.4, 2.78, 0.68], [10.65, 7.65, 3.43], [10.26, 11.24, 1.35], [8.11, 0.31, 11.08], [2.19, 4.34, 9.51], [8.58, 2.63, 6.11], [11.5, 2.16, 9.14], [6.53, 0.31, 4.98], [5.33, 1.68, 0.78], [7.35, 6.49, 10.07], [6.61, 6.96, 2.11], [3.87, 0.6, 6.21], [2.83, 1.72, 8.56], [1.42, 9.81, 8.45], [0.07, 1.91, 3.27], [10.54, 10.76, 9.62], [0.58, 6.84, 5.94], [0.8, 9.31, 2.21], [1.22, 4.81, 3.72], [10.33, 6.89, 9.58], [9.96, 10.5, 4.31], [5.42, 2.96, 6.1], [4.88, 3.87, 8.58], [9.47, 11.34, 7.16], [4.03, 0.8, 3.24], [3.03, 3.47, 1.55], [6.06, 0.94, 8.44]], "Sr": [[10.49, 1.14, 5.34], [1.57, 7.93, 3.99], [8.08, 10.05, 5.8], [2.87, 10.3, 1.34], [5.98, 10.03, 8.85], [1.27, 0.27, 9.92], [3.84, 2.95, 10.81], [7.73, 2.74, 0.56], [5.28, 6.38, 0.23], [8.71, 1.27, 8.87], [10.83, 4.39, 10.38], [6.14, 10.96, 0.65], [2.17, 1.79, 4.47], [8.77, 6.91, 0.59], [10.62, 4.46, 2.56]]}}, "density": {"method": "The volume that VASP's r²SCAN+rVV10 gave after the learned potential's quench.", "known_error": "It was 4% from the measured density (root mean square) in 45 oxide glasses and dense films.", "g_per_cm3": 7.31}, "thermal_conductivity": {"method": "Calculated by the harmonic theory of Allen and Feldman, in r²SCAN+rVV10 without spin, by our plane-wave PAW DFT code. That relaxed the cell's atoms again at its volume, to 0.003 eV/Å, and found its force constants by perturbation theory, at 500 eV and Γ. They were interpolated to 4×4×4 wavevectors, with the long-ranged forces of the Born charges. A mode's diffusivity sums its couplings to the others by the heat flux, and we gave that sum's delta function a Gaussian's standard deviation of 0.94 meV, which is four spacings of the lower half of the modes. The modes have Bose–Einstein statistics, and the structure is frozen at every temperature. Anharmonicity, the long free paths of sound waves, any electrons' heat and a film's interfaces are left out.", "known_error": "It usually reads low, and it failed its check on films. For about 55 bulk oxide glasses at room temperature, it gave a median 0.8 of the measured value, and 0.65 to 1.1 for eight in ten. About a quarter of those were measured as diffusivities, which we multiplied by our own heat capacities. For 19 oxide and nitride films the median was 0.8 too, but that range was 0.5 to 1.6, and it predicted the changes between one laboratory's films no better than assuming none. In–Zn and In–Ga–Zn oxides read 0.45 to 0.75, and no oxide of Hf or Zr could be checked. Other temperatures are nearly unchecked, and the cold values can be much lower still, as Si₃N₄'s was at 100 K.", "at_300_k_w_per_m_k": 0.663, "along_x_y_and_z_at_300_k_w_per_m_k": [0.66, 0.65, 0.678], "by_temperature_w_per_m_k": {"100 K": 0.383, "150 K": 0.49, "200 K": 0.568, "250 K": 0.623, "300 K": 0.663, "400 K": 0.712, "500 K": 0.739, "600 K": 0.755}}, "dielectric_response": {"method": "Perturbation theory in r²SCAN+rVV10 by our DFT code, on a shifted 2×2×2 mesh, with the ions' part from the harmonic modes at Γ. One soft mode can dominate that part in a cell.", "known_error": "These weren't themselves checked against measurements. In 356 oxide cells both constants were a median 2% above those of a method in VASP, whose static constant erred by about 25% against measured oxides. That one was 1.6 to 1.8 times too high for five of nine films with much La or Zr, and only 0.4 to 0.6 of the four highest measured constants, those of Nb₂O₅, SrTa₂O₆, LaLuO₃ and a bismuth borate.", "electronic_dielectric_constant": 4.1, "static_dielectric_constant": 14.9, "mean_born_charges_e": {"Hf": 4.33, "N": -2.85, "O": -2.4, "Sr": 2.59}}, "run_times": ["r²SCAN+rVV10 relaxation, perturbation theory with a field and Allen–Feldman sums in our DFT code (99 atoms): 1,127 s on 16 vCPUs (AMD EPYC)."]}